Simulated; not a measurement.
{"formula": "Mn3FeS4", "space_group": "P-43m", "property": "orbital make-up of the electronic states", "method": {"name": "r²SCAN, with Löwdin's projections of the states", "program": "our DFT code", "known_error": "In our tests on 61 crystals, our DFT code and VASP agreed within 0.05 eV on a centre and 1 point on a share nine times in ten, but another choice of orbitals often changes a share by 10 to 60% of itself, and typically moves a centre by 0.1 eV, or by 0.3 for an early metal's d and 0.7 for a metal's p."}, "notes": ["Our DFT code projects the states on free atoms' orbitals, made orthogonal by Löwdin's method, and our own script averages over energy, so counts and shares are approximate.", "A shell's centre is the mean energy of the middle 80% of its filled states, over all its element's atoms, and its marks are the means around their 10% and 90% points. Its count includes its share of the bonds, so a formally empty shell has one too.", "Energies are from the valence-band top, and states are counted down to −12 eV, or −17 for S 3p. A shell may have gaps between its marks, so its centre is a mean and needn't be a level. Weight in a distant band can pull a mark far out, and the centre too.", "The shares of the highest filled and the lowest empty state are means over any states that are degenerate with them. Those within 0.3 eV can differ, since a flatter band nearby can outweigh that state.", "The rest of the states lies in shells that aren't named, such as most elements' outer s, or in no orbital, as between the atoms. Most metals' empty p shells aren't projected on, so their neighbours' counts and shares take in part of that weight.", "The remaining notes are on the crystal's structure and ground state.", "r²SCAN's large moments can open a gap in a chalcogenide or pnictide of Fe, Co or Ni that is really a metal, as FeSe is, though a real gap may also be over twice as wide.", "r²SCAN can choose the wrong magnetic order, or give one to a crystal that really has none."], "caution": "The crystal's structure or ground state is in some doubt; see the notes after the results.", "structure": {"cell": {"a": 5.613}, "sites": [["Mn", "3c", 0, 0.5, 0.5], ["Fe", "1b", 0.5, 0.5, 0.5], ["S", "4e", 0.2606, 0.2606, 0.2606]], "relaxed_in": "r²SCAN", "starting_structure": "a calculated one from the Open Quantum Materials Database"}, "values": {"filled_shells": {"Mn 3d": {"electrons_per_atom": 5.4, "centre_eV": -3.21, "lower_mark_eV": -5.0, "upper_mark_eV": -1.3}, "Fe 3d": {"electrons_per_atom": 6.5, "centre_eV": -3.32, "lower_mark_eV": -5.4, "upper_mark_eV": -0.7}, "S 3p": {"electrons_per_atom": 4.9, "centre_eV": -3.9, "lower_mark_eV": -5.5, "upper_mark_eV": -1.4}}, "shares_within_0.3_eV_of_the_valence_band_top_percent": {"Fe 3d": 62, "Mn 3d": 18, "S 3p": 17, "the rest": 3}, "shares_within_0.3_eV_of_the_conduction_band_bottom_percent": {"Fe 3d": 59, "Mn 3d": 20, "S 3p": 10, "the rest": 11}, "shares_of_the_highest_filled_state_percent": {"Fe 3d": 64, "Mn 3d": 17, "S 3p": 17, "the rest": 2}, "shares_of_the_lowest_empty_state_percent": {"Fe 3d": 50, "Mn 3d": 19, "S 3p": 8, "the rest": 22}, "other_spins_edge_below_the_valence_band_top_eV": 0.77, "other_spins_edge_above_the_conduction_band_bottom_eV": 0.83, "top_and_bottom_have_opposite_spins": false}, "ground_state": {"method": "r²SCAN", "program": "our DFT code", "energy_above_hull_meV_per_atom": 91, "magnetic_order": "ferrimagnetic"}, "notes_on_the_results": {"notes": ["The remaining notes are on the crystal's structure and ground state.", "In its magnetic order, a distortion strains the crystal by up to 1.4% and shifts atoms by up to 0.02 Å, which is averaged out in the structure that is given."]}, "run_times": {"this_property": ["Our DFT code, r²SCAN single point with density of states (8 atoms, 150 k-points, 10×10×10 k-mesh for the density of states, spin-polarised): 36 s on 16 vCPUs (AMD EPYC)."]}}